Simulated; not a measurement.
{"formula": "TiFePt6", "space_group": "P4/mmm", "property": "electric field gradients and quadrupole couplings", "method": {"name": "r²SCAN", "program": "dft", "known_error": "These runs use the DFT code's usual PAW data, as the ground state did."}, "notes": ["The gradients are for atoms at rest. Vzz is the tensor's principal value of largest size. A coupling is the size of eQVzz/h, for the isotope's tabulated quadrupole moment Q (Stone, IAEA, INDC(NDS)-0833, 2021). A site's number counts its element's sites in the structure's order.", "Spin–orbit coupling is left out, which can move the gradients at and beside Pt. In our tests it moved some heavy elements' by next to nothing, and Bi's in Bi₂Se₃ by over half.", "The remaining notes are on the crystal's structure and ground state.", "r²SCAN can give a metal moments that are too large, or that the real one lacks, and can choose the wrong order."], "caution": "Some of these results are doubtful; see the notes after them.", "structure": {"cell": {"a": 3.9, "c": 7.81}, "sites": [["Ti", "1a", 0, 0, 0], ["Fe", "1b", 0, 0, 0.5], ["Pt", "1c", 0.5, 0.5, 0], ["Pt", "1d", 0.5, 0.5, 0.5], ["Pt", "4i", 0, 0.5, 0.2487]], "relaxed_in": "r²SCAN", "starting_structure": "a calculated one from the Alexandria database"}, "values": {"sites": {"Ti": {"Vzz_1e21_V_per_m2": -0.17, "asymmetry": 0.18, "isotope": "49Ti", "quadrupole_coupling_size_MHz": 1.03, "highest_NQR_line_MHz": 0.219}, "Fe": {"Vzz_1e21_V_per_m2": 0.77, "asymmetry": 0.66}, "Pt1": {"Vzz_1e21_V_per_m2": -7.91, "asymmetry": 0.02, "Vzz_axis": "along c"}, "Pt2": {"Vzz_1e21_V_per_m2": -4.82, "asymmetry": 0.25, "Vzz_axis": "along c"}, "Pt3": {"Vzz_1e21_V_per_m2": -6.25, "asymmetry": 0.07, "Vzz_axis": "at right angles to c"}}}, "ground_state": {"method": "r²SCAN", "program": "dft", "energy_above_hull_meV_per_atom": 0, "magnetic_order": "antiferromagnetic"}, "notes_on_the_results": {"notes": ["By Löwdin's projections in the DFT code, Pt1's d orbitals hold 8.95 electrons, and dxy + dx²−y² − (dxz + dyz)/2 − dz² is +0.02, with z along the axis of Vzz; Pt2's d orbitals hold 9.02 electrons, and dxy + dx²−y² − (dxz + dyz)/2 − dz² is +0.06, with z along the axis of Vzz; Pt3's d orbitals hold 8.98 electrons, and dxy + dx²−y² − (dxz + dyz)/2 − dz² is +0.04, with z along the axis of Vzz. These counts move charge from anions to cations, so they compare only between sites with like neighbours, and to about 0.03 electron. A positive imbalance makes Vzz more positive, but uneven p orbitals, which aren't counted, often outweigh it.", "The gradient at Pt1, Pt2 and Pt3 is what is left of large parts that cancel.", "At Ti and Fe, a coarser mesh of k-points may change the gradient by up to a quarter, or by 0.04 × 10²¹ V/m² where it is small.", "We haven't compared a gradient at Pt1, Pt2 and Pt3 with measurement, so the known error doesn't cover it.", "The gradients are those of the magnetic state, whose order, uneven filling of the orbitals or slight distortion can give a site a gradient or an asymmetry that the structure's symmetry forbids. Where it makes a site's atoms differ, the largest is given. Vzz runs from −6.25 to −5.95 at Pt3. An NQR line leaves out the hyperfine field of that order, which would split it."]}, "run_times": {"this_property": ["r²SCAN single point with electric field gradients (16 atoms, 792 k-points, spin-polarised): 65 s on 16 vCPUs (Intel Xeon).", "r²SCAN single point with electric field gradients on a coarser k-mesh as a check (16 atoms, 400 k-points, spin-polarised): 69 s on 16 vCPUs (Intel Xeon).", "r²SCAN single point (16 atoms, 400 k-points, spin-polarised): 52 s on 16 vCPUs (AMD EPYC).", "Together these used 50 vCPU-minutes."]}}